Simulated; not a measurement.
{"formula": "Ca2NiPt2", "space_group": "Immm", "property": "relaxed structure and formation energy", "method": {"name": "r²SCAN", "program": "our DFT code", "known_error": "On alloys and other crystals with few anions or none in our tests, it missed measured formation enthalpies by 0.05 eV per atom and volumes by 1.5% on average. Its competing phases and elements may have used one too. Put on one zero, their energies agreed within 0.13 meV per atom in nine of ten, but about one magnetic run in fifty ended in another state."}, "notes": ["A learned potential took the relaxation's first steps, and DFT finished it. No distortion of lower symmetry was looked for, except any that an order of spins or orbitals brings, so the crystal may be unstable against one.", "The values with spin–orbit coupling rest on a further run, with no atom moved. All the others leave it out. In our tests on six compounds, our DFT code and VASP differed by 0.01 eV per atom on average in the coupling's effect on the formation energy.", "The hull is built from a list of measured and predicted phases of these elements, in the same method. Most of those were relaxed by a learned potential and then loosely by DFT, which in a few left the potential's cell as it was.", "In our tests the cohesive energies of 22 transition metals missed by 0.4 eV per atom on average, and a compound carries its elements' errors in proportion.", "The states at the Fermi level are averaged over about 0.1 eV.", "The formation energy is relative to fcc Ca, ferromagnetic fcc Ni and fcc Pt.", "Our list of phases has no other structure of this formula, so none was compared."], "values": {"formation_energy_eV_per_atom": -0.776, "energy_above_hull_meV_per_atom": 12, "cohesive_energy_eV_per_atom": 4.81, "band_gap_eV": 0.0, "states_at_fermi_level_per_eV_per_atom": 0.4, "unenhanced_sommerfeld_coefficient_mJ_per_K2_per_mol_of_atoms": 0.95, "density_g_per_cm3": 8.82, "volume_Å3_per_atom": 19.91, "magnetic_order": "none", "formation_energy_with_spin_orbit_eV_per_atom": -0.754, "band_gap_with_spin_orbit_eV": 0.0, "states_at_fermi_level_with_spin_orbit_per_eV_per_atom": 0.38, "dimensions_of_bonding": 3, "is_polar": false, "nearest_neighbours_Å": {"Ni–Pt": 2.52, "Ca–Pt": 2.96}, "neighbours": {"Ca": "6 Pt (2 at 2.96 and 4 at 3.04 Å), 4 Ni (2 at 3.20 and 2 at 3.38 Å) and 5 Ca (1 at 3.40 and 4 at 3.56 Å)", "Ni": "4 Pt at 2.52 Å and 8 Ca (4 at 3.20 and 4 at 3.38 Å) [icosahedron]", "Pt": "2 Ni at 2.52 Å, 2 Pt at 2.70 and 2.72 Å and 6 Ca (2 at 2.96 and 4 at 3.04 Å)"}, "lowest_mixture_of_other_formulas": [{"formula": "Ca4Ni3Pt5", "space_group": "P2/m", "share_of_atoms": 0.4, "formation_energy_eV_per_atom": -0.768, "structure_is_from": "our own calculations"}, {"formula": "CaNiPt", "space_group": "Imma", "share_of_atoms": 0.3, "formation_energy_eV_per_atom": -0.665, "structure_is_from": "OQMD"}, {"formula": "Ca5Pt4", "space_group": "Pnma", "share_of_atoms": 0.3, "formation_energy_eV_per_atom": -0.939, "structure_is_by_analogy": true}], "energy_above_that_mixture_meV_per_atom": 12}, "structure": {"cell": {"a": 4.241, "b": 5.418, "c": 8.665}, "sites": [["Ca", "4i", 0, 0, 0.3036], ["Ni", "2b", 0, 0.5, 0.5], ["Pt", "4g", 0, 0.251, 0]], "relaxed_in": "r²SCAN", "before_relaxation": {"source": "a calculated one from the Open Quantum Materials Database", "space_group": "Immm", "cell": {"a": 4.258, "b": 5.428, "c": 8.651}, "sites": [["Ca", "4i", 0, 0, 0.3031], ["Ni", "2b", 0, 0.5, 0.5], ["Pt", "4g", 0, 0.2521, 0]]}}, "notes_on_the_results": {"notes": ["The relaxed crystal is itself among the listed phases, one from OQMD.", "No lower state came from starting with parallel or opposed spins."]}, "run_times": {"relaxation_and_ground_state": ["The learned potential PET-OMat, first guess at the structure, which DFT may not use (5 atoms): 11 s on 4 vCPUs (AMD EPYC).", "Our DFT code, r²SCAN single point, 10 runs: from 7 s (5 atoms, 320 k-points, light settings) to 30 s (10 atoms, 160 k-points, spin-polarised, light settings) on 4 vCPUs (AMD EPYC), summing to 2.2 min.", "Our DFT code, r²SCAN single point, 3 runs (10 atoms, spin-polarised, light settings): from 15 s (216 k-points) to 19 s (240 k-points) on 16 vCPUs (AMD EPYC), summing to 50 s.", "Our DFT code, r²SCAN relaxation (5 atoms, 432 k-points, 5 steps): 18 s on 4 vCPUs (AMD EPYC).", "Our DFT code, r²SCAN single point with band energies (5 atoms, 480 k-points, bands at 331 k-points): 25 s on 4 vCPUs (AMD EPYC).", "Our DFT code, r²SCAN single point with density of states (5 atoms, 245 k-points, 1,960-point k-mesh for the density of states): 17 s on 4 vCPUs (AMD EPYC).", "Our DFT code, r²SCAN+SOC single point with density of states (5 atoms, 245 k-points, 1,960-point k-mesh for the density of states): 21 s on 16 vCPUs (AMD EPYC).", "Together these used 33 vCPU-minutes."]}}